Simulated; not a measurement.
{"title": "HF adding across the Zr–O back bond of (*O)₂ZrF₂, with H₂O as the proton's relay, on α-cristobalite SiO₂(101) with 4.9 single silanols per nm² (after 1 HF)", "sort": "addition across a back bond", "process": "chemical etching, by neutral molecules or atoms in a vacuum, with no ions, light or solvent", "equation": "(*O)₂ZrF₂ + HF(g) + H₂O(g) → (*O)ZrF₃···*OH + H₂O(g)", "notation": "A star marks an atom that is bound to the rest of the solid, a dot a dangling bond, and (g) one molecule or atom in the gas.", "surface": "α-cristobalite SiO₂(101) with 4.9 single silanols per nm². Zr took the place of the reacting Si atom. On the reacting Zr atom, F took the place of OH. The surface had already been through (*O)₃ZrF + HF(g) → (*O)₂ZrF₂···*OH. Each earlier step gave the lowest such product that a search found, whatever its barrier. The reacting atom also has a dative bond to *OH, which the step's equation leaves out.", "molecules": ["HF, hydrogen fluoride", "H₂O, water"], "series": [{"series": "A molecule breaks one of a surface atom's bonds (the etchant: HF; the surface: α-cristobalite SiO₂(101) with 4.9 single silanols per nm²; the site: 1; the bond: to *O (a back bond); the atom's end groups: F₂; the atom's bonds to the solid: 2; the earlier steps: 1 × HF; the reacting element: Zr)", "what_changes": "the proton's relay", "here": "H₂O"}, {"series": "A molecule breaks one of a surface atom's bonds (the etchant: HF; the proton's relay: H₂O; the surface: α-cristobalite SiO₂(101) with 4.9 single silanols per nm²; the site: 1; the bond: to *O (a back bond); the atom's end groups: F₂; the atom's bonds to the solid: 2; the earlier steps: 1 × HF)", "what_changes": "the reacting element", "here": "Zr"}, {"series": "A molecule breaks one of a surface atom's bonds (the etchant: HF; the proton's relay: H₂O; the surface: α-cristobalite SiO₂(101) with 4.9 single silanols per nm²; the site: 1; the atom's end groups at first: F; the reacting element: Zr; the kind of bond: one to the solid; the earlier steps' gas: HF)", "what_changes": "the number of earlier steps on that atom", "here": "1, (*O)₂ZrF₂, bond to *O (a back bond)"}], "method": {"slab": "The slab was cut from the bulk crystal, with two sheets of tetrahedra. Its lowest layers are held at the bulk's places, and their cut bonds are capped with H. Its top was annealed with the learned potential PET-MAD-S 1.6, and r²SCAN+rVV10 then chose among several forms. For this record DFT relaxed all but the 40 held atoms of the slab's 113 (ZrSi₃₁H₁₆O₆₃F₂), in a periodic cell of 12.86 by 12.86 Å at 99° (1.63 nm²) that is 25 Å high. The cell's sides and the held atoms' places were set beforehand, with our DFT code, another plane-wave PAW code.", "dft": "Plane-wave PAW DFT in VASP 6.6.1, with a cutoff of 500 eV, the Γ point alone, Gaussian smearing of 0.01 eV and a dipole correction. Each gas is one molecule in a box, at the same cutoff. The PAW datasets are VASP's F_GW_new, H_GW, O_GW_new, Si and Zr_sv_GW, whose projectors are applied in real space on slabs. Structures were converged on r²SCAN+rVV10's own forces, to 0.03 eV/Å unless a doubt says otherwise, by our optimiser, in which a learned potential only chooses the next point. Each energy is then a single point from a fresh start, with its total moment held at a whole number. Where a closed shell on a slab had orbitals that polarise easily, or a narrow gap, a start with opposed moments was tried too, and a triplet if that won, if the gap was narrow or, in r²SCAN+rVV10, if one atom had filled and empty levels close together. A molecule with a small gap was tried at other total moments. Other methods began from r²SCAN+rVV10's moments, and on a slab kept an open shell's total. The lowest state is given, and that search can miss a lower one. The values in HSE06-D3(BJ), rev-vdW-DF2 and RPBE are such single points on r²SCAN+rVV10's structures, and not those methods' own minima or saddles. RPBE has no dispersion term, so can put a state that dispersion binds, as it does a large adsorbed molecule, far too high. Short launches in RPBE start each run, seed its spins, and print the charges of r²SCAN+rVV10's orbitals, which they then hold still. Their energies and forces, of which VASP can warn, aren't used. HSE06's exact exchange is on VASP's coarser grid (PRECFOCK = Fast), which by an estimate puts about 1% of such cases off by 0.02 to 0.05 eV, or over 10% of a small value.", "search": "Paths were searched with the potential PET-MAD (PET-MAD-S 1.6, learned from r²SCAN without spin), with D3(BJ) added. From 2 choices of reacting atoms it relaxed 179 poses with the bonds half made, tried to climb from 26 of them to saddles, and drove the bonds from 16 other starts, and found 33 paths, repeats included. 8 of the lowest paths were then tried in DFT. The record gives one that runs downhill from the gas if there is one, and otherwise the lowest, preferring those without side reactions. Each saddle has a negative curvature in DFT, and was followed down on both sides. A lower path, or another reaction altogether, may exist. Any barrier between the gas and the path's start wasn't searched for in DFT. Beside those counts, a second search from 40 new starts, with another learned potential, offered DFT two further paths. The path that is given came from it. The lowest product was also sought by a second search, from new starts. Adsorbed forms were then sought again, by 236 relaxations on PET-MAD, this time also keeping those in which a proton passes to a base. DFT relaxed none of the new forms.", "zero_point_terms": "They are harmonic, from the vibrations of 13 atoms at and around the reacting bonds, with all the others held. DFT's are from central differences of 0.03 Å, which soften the turning of an X–H, so that a free H₂'s or HF's reads up to about 200i cm⁻¹. "}, "known_errors": ["Where 17 saddles from the same search were set against experiments, mostly for small molecules on silicon and metals, r²SCAN+rVV10's energy from the gas was off by 0.38 eV on average (70% of their mean size), and too low in 16. Against seven measured activation energies of eliminations from silanes, halodisilanes and germanes in the gas, r²SCAN+rVV10 with zero-point terms was off by 0.18 eV on average (8%), and missed our mark on the changes between like reactions (0.28 eV off, or about 100% of their mean size). On those molecules ωB97M-V (7%) and CCSD(T) (5%) met our marks. The highest step of one atom's removal didn't predict the measured activation energies of eight whole etches of Si and SiO₂, and missed our mark. Three of those, all by halogens or their atoms, had a stage for which no path to a stable product was found, and the other five were off by 0.8 eV on average (about 80%). These checks, and any counts of repeated searches, are from calculations in our DFT code, another code. The quickest 26 of 28 steps that were searched afresh in both codes had the same sort of outcome, though in one a search found only a part of the path. Their r²SCAN+rVV10 barriers and other energies differed by a mean 0.018 eV (under 2%), and by at most 0.05 eV but for two reaction energies (0.13 and 0.28 eV), whose searches probably found different products. The other 2 weren't compared.", "In a random 44 steps with a whole barrier, a harder search from another seed moved that by a mean 0.04 eV (3%), and lowered no highest saddle by over 0.05 eV, but in two it found only a barrier 0.3 or 0.5 eV (5 or 48%) higher. Of eight with a partial or stray path, it lowered one by 1.05 eV (75% of those barriers' mean). Of 11 with no barrier, it gave a saddle in one. ", "Energies are electronic ones, extrapolated to no smearing, with no zero-point, thermal or entropy terms and no spin–orbit coupling. They hold for this slab and coverage, and the slab's size wasn't varied for this case.", "A lower adsorbed form may still lie nearby. ", "A surface that earlier steps prepared may not be in its lowest form. "], "reacting_bonds": {"mechanism_searched": "The reacting Zr atom gains F, and its O gains H. The proton goes by way of H₂O, which takes it and gives up one of its own. The learned potential found no product in which those two stay apart, so they may keep a dative bond (···).", "site_and_mechanism": "by a relay", "bonds_to_form": ["Zr81–F114", "O116–H115", "O85–H117"], "bonds_to_break": ["F114–H115", "O116–H117"], "bonds_free_to_break_or_stay": ["Zr81–O85"]}, "outcome": "One saddle was found on the path. The step's largest rise is from the adsorbed complex to the products apart. The path's end is barely a minimum, and would hardly last.", "values": [{"quantity": "barrier", "definition": "The energy of the saddle less that of the adsorbed complex. The path itself starts 0.12 eV above the latter, and no barrier between those two was calculated.", "eV": {"r²SCAN+rVV10": 0.17, "HSE06-D3(BJ)": 0.18, "rev-vdW-DF2": 0.16, "RPBE": 0.14}, "agreement": "The slab's 3 methods with dispersion span 0.02 eV, or 12% of r²SCAN+rVV10's value.", "zero_point_term_to_add_eV": {"r²SCAN+rVV10": 0.0}}, {"quantity": "saddle's energy from the gas", "definition": "The energy of the saddle less that of the reactants apart. It's negative where the saddle lies below the gas's level.", "eV": {"r²SCAN+rVV10": -1.66, "HSE06-D3(BJ)": -1.44, "rev-vdW-DF2": -1.47, "RPBE": -0.72}, "agreement": "The slab's 3 methods with dispersion agree on the sign, and span 0.22 eV, or 13% of r²SCAN+rVV10's value. RPBE, without dispersion, has the same sign as r²SCAN+rVV10.", "zero_point_term_to_add_eV": {"r²SCAN+rVV10": 0.16}}, {"quantity": "reverse barrier", "definition": "The energy of the saddle less that of the path's end.", "eV": {"r²SCAN+rVV10": 0.03, "HSE06-D3(BJ)": 0.05, "rev-vdW-DF2": 0.01, "RPBE": 0.07}, "agreement": "The slab's 3 methods with dispersion span 0.04 eV.", "zero_point_term_to_add_eV": {"r²SCAN+rVV10": -0.03}}, {"quantity": "largest rise", "definition": "Each method's own largest rise from one state to a later one, between the reactants and the products, among the states that it calculated. In r²SCAN+rVV10 it's from the adsorbed complex to the products apart.", "eV": {"r²SCAN+rVV10": 1.02, "HSE06-D3(BJ)": 0.98, "rev-vdW-DF2": 0.97, "RPBE": 0.51}, "agreement": "The slab's 3 methods with dispersion span 0.05 eV, or 5% of r²SCAN+rVV10's value.", "zero_point_term_to_add_eV": {"r²SCAN+rVV10": -0.06}}, {"quantity": "adsorption energy", "definition": "The energy of the adsorbed complex less that of the reactants apart. It's negative where the gas binds, before it reacts. Only places near the reacting sites were searched.", "eV": {"r²SCAN+rVV10": -1.82, "HSE06-D3(BJ)": -1.61, "rev-vdW-DF2": -1.63, "RPBE": -0.85}, "agreement": "The slab's 3 methods with dispersion agree on the sign, and span 0.21 eV, or 12% of r²SCAN+rVV10's value. RPBE, without dispersion, has the same sign as r²SCAN+rVV10.", "zero_point_term_to_add_eV": {"r²SCAN+rVV10": 0.16}}, {"quantity": "reaction energy", "definition": "The energy of the products apart less that of the reactants apart. It's negative where the step releases energy. The surface after was relaxed from this path's end, and may not be in its lowest form.", "eV": {"r²SCAN+rVV10": -0.81, "HSE06-D3(BJ)": -0.64, "rev-vdW-DF2": -0.66, "RPBE": -0.34}, "agreement": "The slab's 3 methods with dispersion agree on the sign, and span 0.17 eV, or 21% of r²SCAN+rVV10's value. RPBE, without dispersion, has the same sign as r²SCAN+rVV10.", "zero_point_term_to_add_eV": {"r²SCAN+rVV10": 0.1}}, {"quantity": "reaction energy to the lowest product found", "definition": "The same equation's energy, to the lowest product of a separate search over sites and conformers, which a learned potential proposed and DFT relaxed. No path to that product was calculated. This case's series take this value. Its route or site: by a relay. In it O78 is bonded to H117, Si54 and Zr81; Zr81 is bonded to F111, F114, O85, F112, O57 and O78; F114 is bonded to Zr81; H117 is bonded to O78.", "eV": {"r²SCAN+rVV10": -0.89, "HSE06-D3(BJ)": -0.73, "rev-vdW-DF2": -0.77, "RPBE": -0.47}, "agreement": "The slab's 3 methods with dispersion agree on the sign, and span 0.16 eV, or 18% of r²SCAN+rVV10's value. RPBE, without dispersion, has the same sign as r²SCAN+rVV10."}, {"quantity": "reaction energy before anything leaves", "definition": "The energy of the path's end less that of the reactants apart.", "eV": {"r²SCAN+rVV10": -1.69, "HSE06-D3(BJ)": -1.48, "rev-vdW-DF2": -1.48, "RPBE": -0.79}, "agreement": "The slab's 3 methods with dispersion agree on the sign, and span 0.21 eV, or 12% of r²SCAN+rVV10's value. RPBE, without dispersion, has the same sign as r²SCAN+rVV10.", "zero_point_term_to_add_eV": {"r²SCAN+rVV10": 0.19}}, {"quantity": "desorption energy of what leaves", "definition": "The energy of the products apart less that of the path's end. It includes the surface's relaxation afterwards, and no barrier to it was searched for.", "eV": {"r²SCAN+rVV10": 0.88, "HSE06-D3(BJ)": 0.84, "rev-vdW-DF2": 0.82, "RPBE": 0.45}, "agreement": "The slab's 3 methods with dispersion agree on the sign, and span 0.06 eV, or 7% of r²SCAN+rVV10's value. RPBE, without dispersion, has the same sign as r²SCAN+rVV10.", "zero_point_term_to_add_eV": {"r²SCAN+rVV10": -0.08}}], "notes": ["No rate is given, since the barrier or the vibrations that were calculated don't support one."], "states": {"about": "All of these are r²SCAN+rVV10's, unless a key names another method. An atom's number is its place in the cell, and a bonded neighbour is any atom within about 1.3 times the sum of the covalent radii, which at a saddle can be a mere contact. Energies count from the surface before the step, with any arriving gas far away. An imaginary wavenumber is from DFT's curvature along a direction that the optimiser's model gave, so its size is roughly a lower limit. Stiff vibrations are the harmonic ones above 1300 cm⁻¹, of the atoms around the reacting bonds alone. A slab's gap and edges are those of the whole thin slab at its k-points, surface states and underside included, so they aren't the material's own. Where a molecule has no bound empty level, its LUMO is a state of its box. The dipole is the whole cell's, and is positive where its positive end is on top. Bader's charges are from VASP's smooth valence density, in basins that critic2 found, and in tests lay up to 0.23 e from those of our DFT code (about 6% of Si's, and 10% of H's). ", "in_order": [{"state": "the surface before the step", "is": "a minimum", "lengths_Å": {"Zr81–O85": 1.95}, "stiff_vibrations_per_cm": [3684], "bonded_neighbours_Å": {"Zr81": "F111 1.91, F112 1.97, O78 1.95, O85 1.95, O57 2.38", "O85": "Si61 1.61, Zr81 1.95"}, "bader_charges_e": {"Zr81": 2.73, "O85": -1.45}, "gap_eV": {"r²SCAN+rVV10": 6.18, "HSE06-D3(BJ)": 7.48}, "band_edges_from_the_vacuum_eV": {"r²SCAN+rVV10": {"highest_filled": -8.29, "lowest_empty": -2.11}, "HSE06-D3(BJ)": {"highest_filled": -9.23, "lowest_empty": -1.74}}, "dipole_e_Å": -0.35, "angles_deg": {"Zr81–O85–Si61": 155}}, {"state": "the first arriving gas", "is": "a molecule of HF", "lengths_Å": {"F114–H115": 0.92}, "stiff_vibrations_per_cm": [4055], "bonded_neighbours_Å": {"F114": "H115 0.92", "H115": "F114 0.92"}, "bader_charges_e": {"F114": -0.77, "H115": 0.77}, "homo_lumo_gap_eV": {"r²SCAN+rVV10": 9.72, "HSE06-D3(BJ)": 10.73}}, {"state": "the second arriving gas", "is": "a molecule of H₂O", "lengths_Å": {"O116–H117": 0.96}, "stiff_vibrations_per_cm": [1629, 3778, 3882], "bonded_neighbours_Å": {"O116": "H117 0.96, H118 0.96", "H117": "O116 0.96"}, "bader_charges_e": {"O116": -1.25, "H117": 0.62}, "homo_lumo_gap_eV": {"r²SCAN+rVV10": 7.19, "HSE06-D3(BJ)": 7.95}}, {"state": "the adsorbed complex", "is": "a minimum off the path, the lowest that was found with the gas whole, which may lie at another site", "energy_eV": -1.82, "lengths_Å": {"O116–H115": 1.2, "F114–H115": 1.15, "O116–H117": 0.98, "F114–Zr81": 2.16, "H117–O87": 1.88}, "stiff_vibrations_per_cm": [1327, 1541, 1714, 3453, 3465, 3671], "bonded_neighbours_Å": {"Zr81": "F111 1.92, F112 2.02, F114 2.16, O78 1.99, O85 1.99, O57 2.43", "O87": "Si63 1.64, Si83 1.64", "F114": "H115 1.15, Zr81 2.16", "H115": "F114 1.15, O116 1.20", "O116": "H117 0.98, H118 0.98, H115 1.20", "H117": "O116 0.98"}, "bader_charges_e": {"Zr81": 2.79, "O87": -1.61, "F114": -0.78, "H115": 0.73, "O116": -1.32, "H117": 0.69, "sum over the atoms from the gas": 0.02}, "gap_eV": {"r²SCAN+rVV10": 6.44, "HSE06-D3(BJ)": 7.56}, "dipole_e_Å": -0.28}, {"state": "the path's start", "is": "a minimum", "energy_eV": -1.7, "lengths_Å": {"Zr81–F114": 2.21, "O116–H115": 1.26, "O85–H117": 2.61, "F114–H115": 1.1, "O116–H117": 0.97, "Zr81–O85": 2.0}}, {"state": "the saddle", "is": "a saddle", "energy_eV": -1.66, "lengths_Å": {"Zr81–F114": 2.02, "O116–H115": 0.99, "O85–H117": 1.36, "F114–H115": 1.68, "O116–H117": 1.11, "Zr81–O85": 2.14}, "angles_deg": {"H115–F114–Zr81": 118, "O85–Zr81–F114": 80, "F114–H115–O116": 136, "H117–O116–H115": 98, "O116–H117–O85": 170, "Zr81–O85–H117": 103}, "stiff_vibrations_per_cm": [1500, 1624, 1854, 3192, 3322, 3722], "bonded_neighbours_Å": {"Zr81": "F111 1.92, F112 2.00, F114 2.02, O78 2.01, O85 2.14, O57 2.38", "O85": "Si61 1.62, Zr81 2.14", "F114": "Zr81 2.02", "H115": "O116 0.99", "O116": "H115 0.99, H118 1.00, H117 1.11", "H117": "O116 1.11"}, "bader_charges_e": {"Zr81": 2.8, "O85": -1.49, "F114": -0.76, "H115": 0.73, "O116": -1.34, "H117": 0.66}, "gap_eV": {"r²SCAN+rVV10": 6.34, "HSE06-D3(BJ)": 7.6}, "dipole_e_Å": -0.22}, {"state": "the path's end", "is": "a minimum", "energy_eV": -1.69, "lengths_Å": {"Zr81–F114": 1.98, "O116–H115": 0.97, "O85–H117": 1.08, "F114–H115": 1.95, "O116–H117": 1.41, "Zr81–O85": 2.23}, "stiff_vibrations_per_cm": [1556, 1603, 1953, 3516, 3684, 3722], "bonded_neighbours_Å": {"Zr81": "F111 1.91, F114 1.98, F112 1.99, O78 2.01, O85 2.23, O57 2.37", "O85": "H117 1.08, Si61 1.65, Zr81 2.23", "F114": "Zr81 1.98", "H115": "O116 0.97", "O116": "H115 0.97, H118 0.98", "H117": "O85 1.08"}, "bader_charges_e": {"Zr81": 2.79, "O85": -1.49, "F114": -0.74, "H115": 0.7, "O116": -1.33, "H117": 0.67}, "gap_eV": {"r²SCAN+rVV10": 6.22, "HSE06-D3(BJ)": 7.54}, "dipole_e_Å": -0.34}, {"state": "the surface after the step", "is": "a minimum", "lengths_Å": {"Zr81–F114": 1.97, "O85–H117": 0.98, "Zr81–O85": 2.36}, "stiff_vibrations_per_cm": [3485, 3717], "bonded_neighbours_Å": {"Zr81": "F111 1.92, F112 1.95, F114 1.97, O78 1.99, O85 2.36, O57 2.42", "O85": "H117 0.98, Si61 1.66, Zr81 2.36", "F114": "Zr81 1.97", "H117": "O85 0.98"}, "bader_charges_e": {"Zr81": 2.78, "O85": -1.48, "F114": -0.73, "H117": 0.7}, "gap_eV": {"r²SCAN+rVV10": 6.3, "HSE06-D3(BJ)": 7.62}, "band_edges_from_the_vacuum_eV": {"r²SCAN+rVV10": {"highest_filled": -8.45, "lowest_empty": -2.15}, "HSE06-D3(BJ)": {"highest_filled": -9.4, "lowest_empty": -1.77}}, "dipole_e_Å": -0.43}, {"state": "the leaving gas", "is": "a molecule of H₂O", "lengths_Å": {"O116–H115": 0.96}, "stiff_vibrations_per_cm": [1628, 3779, 3883], "bonded_neighbours_Å": {"H115": "O116 0.96", "O116": "H118 0.96, H115 0.96"}, "bader_charges_e": {"H115": 0.61, "O116": -1.21}, "homo_lumo_gap_eV": {"r²SCAN+rVV10": 7.2, "HSE06-D3(BJ)": 7.95}}]}, "structures": {"about": "Positions in Å of the reacting groups and the atoms that hold them, with the vacuum along +z. The minima and saddles are r²SCAN+rVV10's. The slab is periodic in its plane, so two bonded atoms may be printed a cell apart.", "the path's start": "O57 5.40 11.34 11.58; Si61 7.39 14.18 11.79; O78 3.51 13.16 12.49; Zr81 4.96 12.50 13.66; O85 6.36 13.72 12.91; F111 4.25 13.43 15.18; F112 4.40 10.63 14.06; F114 6.71 12.00 14.91; H115 7.42 12.83 15.07; O116 8.12 13.85 15.32; H117 7.61 14.62 15.02; H118 8.99 13.90 14.85", "the saddle": "O57 5.42 11.22 11.69; Si61 7.44 14.15 11.80; O78 3.64 13.10 12.44; Zr81 4.98 12.35 13.74; O85 6.54 13.62 13.03; F111 4.25 13.38 15.18; F112 4.06 10.62 14.11; F114 6.54 11.58 14.79; H115 7.82 12.60 15.16; O116 8.05 13.55 14.97; H117 7.39 13.69 14.09; H118 9.00 13.67 14.69", "the path's end": "O57 5.42 11.18 11.72; Si61 7.48 14.17 11.79; O78 3.67 13.09 12.43; Zr81 4.93 12.27 13.77; O85 6.57 13.60 13.04; F111 4.24 13.33 15.20; F112 3.96 10.59 14.14; F114 6.50 11.49 14.69; H115 7.98 12.64 15.24; O116 8.08 13.58 15.02; H117 7.22 13.63 13.89; H118 9.02 13.74 14.78"}, "run_times": ["r²SCAN+rVV10 relaxation in VASP, with the learned potential PET-MAD choosing the steps (111 atoms): 1,102 s on 16 vCPUs (AMD EPYC).", "r²SCAN+rVV10 single point in VASP, after a rough start in RPBE, 21 runs (111 to 118 atoms): 278 to 585 s each on 32 vCPUs (AMD EPYC, Intel Xeon).", "search for the lowest product with the learned potential PET-MAD and D3(BJ), 6 runs (113 to 118 atoms): 250 to 503 s each on 16 vCPUs (AMD EPYC, Intel Xeon).", "r²SCAN+rVV10 relaxation in VASP, with the learned potential PET-MAD choosing the steps, 17 runs (111 to 118 atoms): 347 to 1,028 s each on 32 vCPUs (AMD EPYC, Intel Xeon).", "r²SCAN+rVV10 relaxation of a molecule in VASP, with the learned potential PET-MAD choosing the steps, 3 runs (2 to 3 atoms): 79 to 112 s each on 8 vCPUs (AMD EPYC).", "r²SCAN+rVV10 single point of a molecule in VASP, after a rough start in RPBE, 3 runs (2 to 3 atoms): 82 to 94 s each on 8 vCPUs (AMD EPYC).", "relaxations with the learned potential PET-MAD and D3(BJ) (113 atoms): 510 s on 8 vCPUs (AMD EPYC).", "search for the step's paths with the learned potential PET-MAD and D3(BJ) (118 atoms): 3,639 s on 16 vCPUs (AMD EPYC).", "starts for a second search with the learned potential PET-MAD and D3(BJ) (118 atoms): 503 s on 8 vCPUs (AMD EPYC).", "searches for saddles and their ends with a learned potential, and not DFT (118 atoms): 254 s on one shared H100.", "single points on a second search's paths with the learned potential PET-MAD and D3(BJ) (118 atoms): 271 s on 4 vCPUs (AMD EPYC).", "r²SCAN+rVV10 search for saddles and their ends in VASP, with the learned potential PET-MAD choosing the steps (118 atoms): 8,308 s on 32 vCPUs (AMD EPYC).", "first guesses at the step's saddles with the learned potential PET-MAD and D3(BJ) (115 atoms): 390 s on 16 vCPUs (AMD EPYC).", "relaxations with a learned potential, and not DFT (115 atoms): 49 s on one shared H100.", "checks of the proposed structures with the learned potential PET-MAD and D3(BJ) (115 atoms): 23 s on 8 vCPUs (Intel Xeon).", "rev-vdW-DF2 single point in VASP, after a rough start in RPBE, 6 runs (113 to 118 atoms): 176 to 396 s each on 16 vCPUs (AMD EPYC, Intel Xeon).", "RPBE single point in VASP, after a rough start in RPBE, 6 runs (113 to 118 atoms): 186 to 351 s each on 16 vCPUs (AMD EPYC, Intel Xeon).", "HSE06-D3(BJ) single point in VASP, after a rough start in RPBE, 6 runs (113 to 118 atoms): 401 to 818 s each on 32 vCPUs (AMD EPYC).", "rev-vdW-DF2 single point of a molecule in VASP, after a rough start in RPBE, 3 runs (2 to 3 atoms): 34 to 40 s each on 8 vCPUs (AMD EPYC, Intel Xeon).", "RPBE single point of a molecule in VASP, after a rough start in RPBE, 3 runs (2 to 3 atoms): 19 to 23 s each on 8 vCPUs (AMD EPYC, Intel Xeon).", "HSE06-D3(BJ) single point of a molecule in VASP, after a rough start in RPBE, 3 runs (2 to 3 atoms): 25 to 30 s each on 8 vCPUs (AMD EPYC, Intel Xeon).", "r²SCAN+rVV10 force constants by finite differences in VASP, 5 runs (113 to 118 atoms): 3,592 to 9,670 s each on 32 vCPUs (AMD EPYC, Intel Xeon).", "r²SCAN+rVV10 force constants by finite differences in VASP, 3 runs (2 to 3 atoms): 263 to 425 s each on 8 vCPUs (AMD EPYC, Intel Xeon).", "search for adsorbed complexes with the learned potential PET-MAD and D3(BJ), 2 runs (118 atoms): 712 to 788 s each on 16 vCPUs (AMD EPYC, Intel Xeon)."]}